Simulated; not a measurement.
{"formula": "Ba2SrPd4Sn3", "space_group": "P-4m2", "property": "relaxed structure and formation energy", "method": {"name": "r²SCAN", "program": "dft", "known_error": "On alloys and other crystals with few anions or none in our tests, it missed measured formation enthalpies by 0.05 eV per atom and volumes by 1.5% on average. Its competing phases and elements may have used any of our builds. Put on one zero, their energies agreed within 0.13 meV per atom in nine of ten, but about one magnetic run in fifty ended in another state."}, "notes": ["A learned potential took the relaxation's first steps, and DFT finished it. No distortion of lower symmetry was looked for, except any that an order of spins or orbitals brings, so the crystal may be unstable against one.", "The values with spin–orbit coupling rest on a further run, with no atom moved. All the others leave it out.", "The hull is built from a list of measured and predicted phases of these elements, in the same method. Most of those were relaxed by a learned potential and then loosely by DFT, which in a few left the potential's cell as it was.", "In our tests the cohesive energies of 22 transition metals missed by 0.4 eV per atom on average, and a compound carries its elements' errors in proportion.", "The states at the Fermi level are averaged over about 0.1 eV.", "A label such as Pd1 counts that element's sites, in the structure's order.", "Our list of phases has no other structure of this formula, so none was compared.", "r²SCAN puts grey tin, the reference for Sn, about 0.1 eV per atom too far below white tin, the metal (against the real difference in Mehl et al., arXiv:2010.07168). So a metal's formation energy can be about 0.1 eV too high for each Sn atom, as our fit to measured intermetallics also finds, with a wide scatter. That changes its energy above the hull only where elemental Sn is a competing phase."], "values": {"formation_energy_eV_per_atom": -0.734, "energy_above_hull_meV_per_atom": 62, "cohesive_energy_eV_per_atom": 3.94, "band_gap_eV": 0.0, "states_at_fermi_level_per_eV_per_atom": 0.58, "unenhanced_sommerfeld_coefficient_mJ_per_K2_per_mol_of_atoms": 1.37, "density_g_per_cm3": 7.32, "volume_Å3_per_atom": 25.95, "magnetic_order": "none", "formation_energy_with_spin_orbit_eV_per_atom": -0.73, "band_gap_with_spin_orbit_eV": 0.0, "states_at_fermi_level_with_spin_orbit_per_eV_per_atom": 0.58, "dimensions_of_bonding": 3, "is_polar": false, "nearest_neighbours_Å": {"Pd–Sn": 2.69, "Sr–Pd": 2.93, "Ba–Pd": 3.54}, "neighbours": {"Ba": "8 Pd (4 at 3.54 and 4 at 3.66 Å), 7 Sn (4 at 3.66 and 3 at 3.85 Å) and 2 Sr at 3.85 Å", "Sr": "4 Pd at 2.93 Å, 4 Sn at 3.40 Å and 4 Ba at 3.85 Å [distorted cuboctahedron]", "Pd1 and Pd2": "4 Sn at 2.71 Å, 4 Pd at 3.40 Å and 4 Ba at 3.54 Å", "Pd3": "3 Sn (1 at 2.69 and 2 at 2.93 Å), 2 Sr at 2.93 Å and 4 Ba at 3.66 Å", "Sn1": "4 Pd at 2.93 Å, 4 Sr at 3.40 Å and 4 Ba at 3.85 Å [distorted cuboctahedron]", "Sn2": "5 Pd (1 at 2.69 and 4 at 2.71 Å) and 5 Ba (4 at 3.66 and 1 at 3.85 Å)"}, "lowest_mixture_of_other_formulas": [{"formula": "BaPdSn", "space_group": "P2_1/c", "share_of_atoms": 0.6, "formation_energy_eV_per_atom": -0.83, "structure_is_from": "OQMD"}, {"formula": "SrPd2Sn", "space_group": "Pnma", "share_of_atoms": 0.4, "formation_energy_eV_per_atom": -0.744, "structure_is_from": "Alexandria"}], "energy_above_that_mixture_meV_per_atom": 62}, "structure": {"cell": {"a": 4.809, "c": 11.219}, "sites": [["Ba", "2g", 0, 0.5, 0.2685], ["Sr", "1a", 0, 0, 0], ["Pd", "1c", 0.5, 0.5, 0.5], ["Pd", "1d", 0, 0, 0.5], ["Pd", "2g", 0, 0.5, 0.851], ["Sn", "1b", 0.5, 0.5, 0], ["Sn", "2g", 0, 0.5, 0.6114]], "relaxed_in": "r²SCAN", "before_relaxation": {"source": "a calculated one from the Alexandria database", "space_group": "P-4m2", "cell": {"a": 4.836, "c": 11.358}, "sites": [["Ba", "2g", 0, 0.5, 0.2688], ["Sr", "1a", 0, 0, 0], ["Pd", "1c", 0.5, 0.5, 0.5], ["Pd", "1d", 0, 0, 0.5], ["Pd", "2g", 0, 0.5, 0.8502], ["Sn", "1b", 0.5, 0.5, 0], ["Sn", "2g", 0, 0.5, 0.6115]]}}, "notes_on_the_results": {"notes": ["The formation energy is relative to bcc Ba, fcc Sr (ferromagnetic in r²SCAN, unlike the real metal; the moments lower that metal by about 8 meV per Sr atom), fcc Pd (ferromagnetic in r²SCAN, unlike the real metal; the moments lower that metal by about 10 meV per Pd atom) and grey Sn.", "No lower state came from starting with parallel spins."]}, "run_times": {"relaxation_and_ground_state": ["The learned potential PET-MAD, first guess at the structure, which DFT may not use (10 atoms): 15 s on 4 vCPUs (AMD EPYC).", "r²SCAN single point, 5 runs (10 atoms): from 14 s (128 k-points, light settings) to 35 s (384 k-points) on 4 vCPUs (AMD EPYC), summing to 2.0 min.", "r²SCAN relaxation (10 atoms, 144 k-points, 5 steps): 17 s on 16 vCPUs (AMD EPYC).", "r²SCAN single point with band energies (10 atoms, 192 k-points, bands at 101 k-points): 19 s on 16 vCPUs (AMD EPYC).", "r²SCAN single point with density of states (10 atoms, 72 k-points, 576-point k-mesh for the density of states): 30 s on 4 vCPUs (AMD EPYC).", "r²SCAN+SOC single point with density of states (10 atoms, 72 k-points, 576-point k-mesh for the density of states): 38 s on 16 vCPUs (AMD EPYC).", "Together these used 31 vCPU-minutes."]}}